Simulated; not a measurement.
{"formula": "SbSCl", "space_group": "Pnma", "property": "lattice thermal conductivity", "of": {"temperature_K": 300}, "method": {"name": "harmonic phonons by finite displacements in r²SCAN+rVV10", "program": "Our DFT code for the forces and phonopy 4.13 for the interpolation, with our own scripts for the force constants and sums", "known_error": "In our tests of r²SCAN, 11 of 136 crystals with a measured structure had an imaginary mode, and in 7 crystals whose lowest mode was at 20i to 73i cm⁻¹, VASP's lay within 9 cm⁻¹ of it."}, "notes": ["Wavevectors q are in the reciprocal axes of the conventional cell.", "The values leave out spin–orbit coupling.", "The remaining notes are on the crystal's structure and ground state.", "The gap in r²SCAN+rVV10 is typically 20 to 30% too narrow, by our tests.", "With spin–orbit coupling a gap in r²SCAN+rVV10 is usually too narrow, so it needn't be nearer the real one than the gap without."], "structure": {"cell": {"a": 7.954, "b": 3.877, "c": 9.83}, "sites": [["Sb", "4c", 0.1206, 0.25, 0.1356], ["S", "4c", 0.3284, 0.25, 0.4563], ["Cl", "4c", 0.0195, 0.25, 0.6929]], "relaxed_in": "r²SCAN+rVV10", "starting_structure": "a calculated one from the Open Quantum Materials Database"}, "values": {"conductivity_W_per_m_K": null}, "ground_state": {"method": "r²SCAN+rVV10", "program": "our DFT code", "energy_above_hull_meV_per_atom": 0, "magnetic_order": "none"}, "notes_on_the_results": {"notes": ["No conductivity was calculated, since the Boltzmann equation needs every phonon to be real.", "There are imaginary modes at 2 of the 8 wavevectors that were calculated. The lowest calculated mode is 23i cm⁻¹ at q = (0, 1/2, 0). It has 73% of its kinetic energy on Sb and 26% on Cl. Cl moves furthest. So the crystal would probably distort at 0 K, unless zero-point motion prevents it. Heat can make such a structure stable, which harmonic phonons can't show. The interpolation between the waves goes down to 34i cm⁻¹, which may be its own error."]}, "run_times": {"this_property": ["Our DFT code, r²SCAN+rVV10 single point (12 atoms, 96 k-points): 29 s on 4 vCPUs (Intel Xeon).", "Our DFT code, r²SCAN+rVV10 single point, 50 runs: from 10 s (12 atoms, 96 k-points) to 49 s (24 atoms, 48 k-points) on 16 vCPUs, summing to 21 min.", "Our DFT code, r²SCAN DFPT permittivity and Born charges with their ground state (12 atoms, 60 k-points, further k-points of its own for the field's response): 21 s on 16 vCPUs (Intel Xeon).", "phonopy, phonon spectrum and thermal properties from given force constants (12 atoms): 2 s on 4 vCPUs (AMD EPYC).", "phonopy, phonon density of states from given force constants (12 atoms): 2 s on 4 vCPUs (AMD EPYC).", "Together these used 5.7 vCPU-hours."]}}